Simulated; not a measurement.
{"formula": "La3Ru2B2N3", "space_group": "I4/mmm", "property": "plasma frequency and Fermi velocity", "method": {"name": "r²SCAN", "program": "The DFT code and BoltzTraP2 26.3.1", "known_error": "In our tests on 28 metals, its plasma frequencies missed the measured ones by 13% in the median and were mostly too high, most of all in the magnets Fe and FeSn, at 1.7 and 2.6 times the measured."}, "notes": ["BoltzTraP2 interpolated the bands from 335 irreducible k-points. The sums over the Fermi surface are at 300 K, without spin–orbit coupling. The plasma frequency is Drude's, unscreened. All electrons are taken to have one mean free path λ, which isn't calculated. Correlations that make electrons heavier are left out."], "structure": {"cell": {"a": 3.77, "c": 20.99}, "sites": [["La", "2a", 0, 0, 0], ["La", "4e", 0, 0, 0.3744], ["Ru", "4d", 0, 0.5, 0.25], ["B", "4e", 0, 0, 0.1904], ["N", "2b", 0, 0, 0.5], ["N", "4e", 0, 0, 0.1204]], "relaxed_in": "r²SCAN", "starting_structure": "a calculated one, made by putting other elements into a structure from the Materials Project or the Crystallography Open Database and relaxing it with the learned potential PET-OMat"}, "values": {"plasma_frequency_eV": 4.14, "rms_fermi_velocity_1e5_m_per_s": 5.33, "resistivity_times_mean_free_path_1e-16_ohm_m2": 16.3, "lowest_plasma_frequency_eV": 1.19, "highest_plasma_frequency_eV": 5.0, "resistivity_times_mean_free_path_along_best_axis_1e-16_ohm_m2": 11.2, "resistivity_times_mean_free_path_along_worst_axis_1e-16_ohm_m2": 169}, "ground_state": {"method": "r²SCAN", "program": "dft", "energy_above_hull_meV_per_atom": 12, "magnetic_order": "none"}, "notes_on_the_results": {"notes": ["The plasma frequency is 5.00 eV in the ab plane and 1.19 along c, with a root mean square of 4.14. On their own k-mesh, these sums have 0.34 states per eV and atom at the Fermi level.", "The resistivity times λ is 11.2 × 10⁻¹⁶ Ω m² in the ab plane and 169 along c, with a harmonic mean of 16.3."]}, "run_times": {"this_property": ["r²SCAN single point with band energies (10 atoms, 288 k-points, bands at 65 k-points): 16 s on 4 vCPUs (AMD EPYC).", "r²SCAN single point with band energies, 4 runs (10 atoms, 288 k-points): from 10 s (bands at 157 k-points) to 14 s (bands at 320 k-points) on 16 vCPUs (AMD EPYC), summing to 47 s.", "BoltzTraP2, band interpolation and Boltzmann transport, 3 runs (10 atoms, 6 bands): from 4 s (65 irreducible k-points) to 4 s (335 irreducible k-points) on 4 vCPUs (AMD EPYC), summing to 12 s.", "Together these used 14 vCPU-minutes."]}}